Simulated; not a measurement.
{"formula": "Dy2O3", "space_group": "P-3m1", "property": "point defect", "of": {"defect": "Fe on Dy's site"}, "method": {"name": "HSE06 supercell at one k-point, with the atoms held where r²SCAN left them after a search in PBEsol, and corrected for its size", "program": "VASP 6.6.1, with our DFT code for the band gap and the permittivities, and pydefect 0.10.1 for the correction", "known_error": "Twelve levels of V to Ni in five semiconductors, none an oxide or halide, lay 0.2 eV too near the valence band on average and up to 0.75."}, "notes": ["Charges from +3 to −3 were calculated, in a supercell of 70 atoms whose images lie 9.7 Å apart. There, at one mean-value k-point, away from Γ, VASP relaxed 36 defect structures with PBEsol, and then, with r²SCAN, the best at each charge that the defect held. A relaxation stops, often at its first step in the second functional, once it is predicted to gain under 4 meV more in the first or 8 meV in the second, and that gain is counted. One that runs out of steps may have up to 50 meV left. The size correction (after Kumagai and Oba) uses a static permittivity of 18.4 to 18.8 by axis.", "The remaining notes are on the crystal's structure and ground state.", "Dy is calculated as trivalent, with its 4f electrons held in the core, so their moment and levels are left out. Its PAW file is pslibrary's, regenerated with an added f projector that was set by agreement with VASP.", "The gap in r²SCAN is usually too narrow, but the 4f levels that are left out, above all Pr's and Tb's, can really lie inside a wide gap, and make the real one narrower still."], "caution": "Some of these results are doubtful; see the notes after them.", "values": {"host_band_gap_eV": 5.75, "stable_charges": [1, 0, -1, -2, -3], "transition_levels": [{"charges": "+1/0", "above_valence_band_eV": 0.33, "below_conduction_band_eV": 5.42}, {"charges": "0/-1", "above_valence_band_eV": 2.53, "below_conduction_band_eV": 3.22}, {"charges": "-1/-2", "above_valence_band_eV": 5.07, "below_conduction_band_eV": 0.68}, {"charges": "-2/-3", "above_valence_band_eV": 5.42, "below_conduction_band_eV": 0.33}]}, "structure": {"cell": {"a": 3.656, "c": 5.808}, "sites": [["Dy", "2d", "1/3", "2/3", 0.2491], ["O", "1a", 0, 0, 0], ["O", "2d", "1/3", "2/3", 0.6459]], "relaxed_in": "r²SCAN", "starting_structure": "a calculated one from the Open Quantum Materials Database"}, "ground_state": {"method": "r²SCAN", "program": "our DFT code", "energy_above_hull_meV_per_atom": 44, "magnetic_order_without_4f_moments": "none"}, "notes_on_the_results": {"notes": ["VASP then ran HSE06 on seven of the defect's structures and on the perfect cell, with the atoms held. Those are the states that were stable in r²SCAN or might become so, and the hybrid hasn't tested any other charge. The valence-band top is the perfect cell's highest level, moved by r²SCAN's step from its k-point to the true top, and the gap of 5.7 eV is HSE06's by our DFT code. The 4f electrons of Dy are held in the core, so any band edge, level or trapping that they would bring is left out.", "As the Fermi level rises through the gap, the defect's charge goes from +1 to 0, then −1, then −2, then −3. (+1/0) lies 0.33 eV above the valence-band top and 5.42 eV below the conduction-band bottom. (0/−1) lies 2.53 eV above the valence-band top and 3.22 eV below the conduction-band bottom. (−1/−2) lies 5.07 eV above the valence-band top and 0.68 eV below the conduction-band bottom. (−2/−3) lies 5.42 eV above the valence-band top and 0.33 eV below the conduction-band bottom.", "Counting from the valence-band top, the study from r²SCAN's energies, in the same gap, has (+3/+2) at 0.20 eV; (+2/+1) at 0.38 eV; (+1/0) at 1.04 eV; (0/−1) at 2.76 eV; (−1/−2) at 4.81 eV; (−2/−3) at 5.12 eV.", "At a charge of −1, with four unpaired electrons and 93% of the atoms' spin on one Fe, it has 3 O at 1.94 Å, where Dy had 7 O at 2.20 to 2.56 Å (of which 4 O are now 2.83 to 3.10 Å away), and one O atom has moved 1.0 Å away from the defect's site. At a charge of −2, with three unpaired electrons and 93% of the atoms' spin on one Fe, it has 3 O at 1.90 to 2.07 Å, where Dy had 7 O at 2.20 to 2.56 Å (of which 4 O are now 2.96 to 3.26 Å away), and lies 0.5 Å off the site, and one O atom has moved 1.1 Å away from the defect's site. At a charge of 0, with five unpaired electrons and 86% of the atoms' spin on one Fe, it has 5 O at 1.90 to 2.16 Å, where Dy had 7 O at 2.20 to 2.56 Å (of which 2 O are now 2.87 to 3.45 Å away), and one O atom has moved 1.0 Å away from the defect's site. At a charge of −3, with two unpaired electrons and 80% of the atoms' spin on one Fe, it has 3 O at 1.98 Å, where Dy had 7 O at 2.20 to 2.56 Å (of which 4 O are now 2.99 to 3.28 Å away), and lies 0.7 Å off the site, and one O atom has moved 1.4 Å away from the defect's site. At a charge of +1, with four unpaired electrons and 85% of the atoms' spin on one Fe, it has 4 O at 1.80 to 1.90 Å, where Dy had 7 O at 2.20 to 2.56 Å (of which 3 O are now 3.00 to 3.26 Å away), and lies 0.6 Å off the site.", "At a charge of 0 at least one starting structure didn't settle, or rearranged the whole cell, and is left out. Where Fe has a partly filled d or f shell, its levels are less sure, since its structures and spins are r²SCAN's, and a hybrid too can misplace such a shell.", "Places off the site weren't searched at a charge of −1, and so small an ion may lie lower at one. Only the nearest neighbours are listed, so longer bonds may be left out.", "HSE06 often makes so wide a gap too narrow, by a few tenths of an eV or, in the widest, by over 2 eV, so levels may lie further from one edge or both than is given, and one just inside the true gap may be missed.", "The remaining notes are on the crystal's structure and ground state.", "The crystal lies 44 meV per atom above another structure of this formula, one from the Materials Project in space group Ia-3."]}, "run_times": {"this_property": ["Our DFT code, r²SCAN single point (5 atoms, 196 k-points): 5 s on 4 vCPUs (AMD EPYC).", "Our DFT code, HSE06 single point with band energies (5 atoms, 100 k-points, bands at 3 k-points): 19 s on 16 vCPUs (AMD EPYC).", "Our DFT code, r²SCAN single point with band energies (5 atoms, 320 k-points, bands at 4 k-points): 5 s on 4 vCPUs (AMD EPYC).", "Our DFT code, r²SCAN DFPT Γ-point phonons, permittivity and Born charges with their ground state (5 atoms, 196 k-points, 256-point k-mesh for the field's response in a reduced basis, 864-point k-mesh for the sum of the electric susceptibility): 90 s on 4 vCPUs (AMD EPYC).", "pydefect, finite-size charge corrections, 42 runs: 2 to 4 s each on 4 vCPUs, summing to 1.7 min.", "Its runs, timed or not, include those on the perfect crystal, and the semilocal search for the defect's structures."]}}